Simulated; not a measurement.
{"step": "SiHCl* → SiCl* + H*", "covered_by": "Si*, 16 in the cell, or 13.7 a nm²", "face": "CoSi(100)", "about": "Part of a network of reactions for the thermal atomic layer deposition of CoSi on itself. The slab was cut from the crystal at rev-vdW-DF2's lattice (a = 4.419 Å), and is 7.5 Å thick, with its lowest 50% of atoms held and Co and Si outermost. In rev-vdW-DF2 it had the lowest surface energy, by only 1 to 3%, of 29 endings of 6 low-index faces that aren't polar, each in its smallest cell, at chemical potentials midway between those of the film's equilibria with its two neighbouring solids. In rev-vdW-DF2's tests of this slab with Cl, CO and an adatom, a finer k-mesh than the energies' moved an energy of adsorption by up to 0.008 eV (0.5%), a wider cell (where the site was the same) by 0.005 eV (0.3%), and more held layers by 0.01 eV (0.7%), where the percentages are of those energies' mean size. The clean slab has no moment in rev-vdW-DF2, but r²SCAN+rVV10 has a magnetic state that is 20 meV an atom lower, which isn't used.", "method": "Plane-wave PAW DFT in our DFT code. rev-vdW-DF2 made the structures and vibrations, from starts that learned potentials proposed, and r²SCAN+rVV10, optB88-vdW and RPBE are single points on those structures. optB88-vdW is close kin to rev-vdW-DF2, so their agreement shows little. RPBE has no dispersion, so it binds large fragments too weakly, to the slab and to each other. A star marks what is adsorbed. Energies are electronic, with no zero-point energy unless they say so. PET-MAD ran with D3 dispersion. The slab is Co48Si48, with its lowest 48 atoms held, in a cell of 1.17 nm² by 25 Å, with a dipole correction. Its k-mesh is 2×2 shifted for structures and 3×3 for energies, which are extrapolated from a Gaussian smearing of 0.2 eV. Each energy had a search for lower electronic states. rev-vdW-DF2's also tested for a magnet, and the other methods have spin only where it found one. In a bond or a structure the slab's atoms are marked (s) and the layer's (l), and z is from the slab's highest atom under the layer alone. Atoms count as bonded within 1.22 times the sum of their covalent radii plus 0.1 Å, and hollows of different stacking aren't told apart. Wavenumbers are with the slab held still, so by the reduced mass the stretch of a bond to one of its atoms is too low, by up to about half where that atom is much the lighter. The layer is held still too, so the stretch of a heavy atom's bond to one of its light atoms can be several times too low. The layer serves as the surface. Its atoms stay near their places in the lowest arrangement found in which all touch the slab, and none of the slab's moves by over about 1.8 Å. Each energy is taken against that layer alone. Whatever the equation names is added to the whole layer. Whether such a layer would form, or last at a process's temperature, isn't tested here. Each reactant and product is at its lowest found, in a cell of its own with the whole layer.", "the_layer_alone_in_rev-vdW-DF2": {"copies_by_their_bonds": {"Si to 1 Co and 1 Si": 6, "Si to 2 Co and 1 Si": 3, "Si to 1 Co": 2, "Si to 2 Co and 2 Si": 2, "Si to 1 Si": 2, "Si to 2 Co and 3 Si": 1}, "contacts_of_bonding_length_between_copies": {"Si–Si": 22}}, "search": "The learned potential PET-MAD began 18 scans and 40 guesses with the bonds half made, and refined the lowest. DFT tried 2 of its lowest paths, and a lower one may exist. Moves between sites are taken to be faster than the step.", "known_errors": ["Against 15 barriers of small molecules on Ru, Rh, Ir and NiAl, derived from measurements (three are those of functionals that match molecular beams, one of them RPBE), the mean absolute error was 0.41 eV (46% of the mean size) in rev-vdW-DF2, 0.50 (55%) in r²SCAN+rVV10, 0.35 (39%) in optB88-vdW and 0.16 (18%) in RPBE. On average rev-vdW-DF2 put the 7 from the gas 0.56 eV (77%) too low, the 5 splittings on the surface 0.29 eV (31%) too low and the 3 recombinations 0.28 eV (22%) too high. In rev-vdW-DF2, 29 differences between them of over 0.2 eV (0.87 on average) were 58% off, and 86% had the right sign. So rev-vdW-DF2 missed our pass mark (0.2 eV and 25%, with differences under 50% off and 85% right in sign). RPBE met it. Trends between faces are barely tested. No measured case had a halogen, a precursor or a large ligand, or was on Mo or a silicide.", "That check is of clean faces. Among spectators only two values were checked, water's binding among O on Ru and CO's barrier to burning among O on Rh (with 0.44 of a layer, against the measured 0.5), and the mean absolute error was 0.18 eV (20% of the mean size) in rev-vdW-DF2, 0.33 (37%) in r²SCAN+rVV10, 0.18 (21%) in optB88-vdW and 0.27 (30%) in RPBE. These are too few for a pass.", "A lower arrangement may exist. A fragment that is no step's reactant has seldom had such a start.", "Of 161 random states and tops on covered faces, a search twice as long from another seed found one lower by over 0.1 eV for 29 (18%), by 1.12 eV at most, and only a higher one for 25. It found one for 1 of the 2 that had none.", "In 14 random cases with no spin in the narrower cells, VASP's r²SCAN+rVV10 gave the saddles' heights over their two ends within 0.008 eV of this program's on average (1.0% of their mean size), and 0.04 eV at worst."], "outcome": "The top is a saddle that was converged on DFT's forces, with a negative curvature along its mode. DFT relaxations from its two sides gave the structures before and after it. Those could stop at 0.05 eV/Å, so either may be a shelf and no true minimum.", "top_above_the_reactants_eV": {"covered": {"rev-vdW-DF2": 0.41, "optB88-vdW": 0.54, "RPBE": 0.46}, "clean": {"rev-vdW-DF2": 0.26, "r²SCAN+rVV10": 0.22, "optB88-vdW": 0.28, "RPBE": 0.15}}, "top_above_the_products_eV": {"covered": {"rev-vdW-DF2": 1.1, "r²SCAN+rVV10": 1.22, "optB88-vdW": 1.07, "RPBE": 1.2, "range": "0.15 eV, 13% of their mean size (0.15 eV without RPBE)"}, "clean": {"rev-vdW-DF2": 0.19, "r²SCAN+rVV10": 0.05, "optB88-vdW": 0.2, "RPBE": 0.05}}, "reaction_energy_eV": {"covered": {"RPBE": -0.74, "signs": "agree"}, "clean": {"rev-vdW-DF2": 0.07, "r²SCAN+rVV10": 0.17, "optB88-vdW": 0.08, "RPBE": 0.1}}, "rise_of_the_top_from_the_clean_face_eV": {"rev-vdW-DF2": 0.67, "r²SCAN+rVV10": 0.96, "optB88-vdW": 0.66, "RPBE": 0.59, "range": "0.37 eV, 51% of their mean size (0.30 eV without RPBE)", "signs": "agree"}, "rates": {"about": "By transition-state theory, at kT/h over the highest in free energy of the top and the two sides, with no tunnelling, diffusion or count of equivalent paths. Where two fragments meet, a constant is per site, and is to be multiplied by both coverages. The adsorbate's atoms vibrate harmonically on a rigid slab, with imaginary modes and those under 50 cm⁻¹ raised to that, which understates the entropy of what is loosely bound. They leave out the layer's own vibrations and the entropy of its arrangements.", "°C": [200, 300, 400], "forward": {"rev-vdW-DF2_zero_point_change_to_the_top_eV": -0.08, "rev-vdW-DF2_prefactor_over_the_top_at_300_°C_per_s": "6.4e+12", "log10_rate_constant_per_s": {"rev-vdW-DF2": [9.3, 9.9, 10.4], "r²SCAN+rVV10": [8.0, 8.9, 9.5], "optB88-vdW": [7.9, 8.8, 9.5], "RPBE": [8.8, 9.5, 10.1], "range": [1.4, 1.1, 0.9], "range_without_RPBE": [1.4, 1.1, 0.9]}}, "backward": {"rev-vdW-DF2_zero_point_change_to_the_top_eV": -0.08, "rev-vdW-DF2_prefactor_over_the_top_at_300_°C_per_s": "1.2e+13", "log10_rate_constant_per_s": {"rev-vdW-DF2": [2.2, 4.1, 5.5], "r²SCAN+rVV10": [0.9, 3.1, 4.6], "optB88-vdW": [2.5, 4.4, 5.7], "RPBE": [1.1, 3.3, 4.8], "range": [1.6, 1.3, 1.1], "range_without_RPBE": [1.6, 1.3, 1.1]}}}, "in_rev-vdW-DF2": {"apart": {"SiHCl*": "Si to 2 Si", "H*": "H to 1 Si", "SiCl*": "Si to 3 Si"}, "along_the_path": {"before": {"eV_against_the_top_on_the_structures_mesh": -0.45, "parting_Si1–H2_Å": 1.49, "bonded": "Si to 2 Si"}, "top": {"eV_against_the_top_on_the_structures_mesh": 0.0, "parting_Si1–H2_Å": 1.91, "bonded": "Si to 3 Si; H to 1 Si"}, "after": {"eV_against_the_top_on_the_structures_mesh": -0.55, "parting_Si1–H2_Å": 3.21, "bonded": "Si to 3 Si; H to 1 Si"}}, "at_the_top": {"bonds_to_the_slab_Å": {"Si1–Si(l)": [2.38, 2.39, 2.81], "H2–Si(l)": [1.64]}, "own_bonds_Å": {"Si1–Cl3": 2.1}, "bader_charge_e": -0.5, "bader_charges_e": {"Si1": 0.76, "H2": -0.54, "Cl3": -0.72}, "work_function_eV": {"the_layer_alone": 4.54, "with_it": 4.7}, "wavenumbers_cm-1": "490i 65 72 140 252 304 474 583 1398", "structure_Å": "Si1 0.00 0.00 3.15; H2 1.36 1.15 3.85; Cl3 -0.49 -0.76 5.05; Si(l) -1.91 0.71 1.90; Si(l) 0.83 1.63 1.01; Si(l) 0.93 -1.76 1.83; Si(l) 2.30 1.95 2.79"}}, "doubts": ["Some of these results are doubtful; see the notes after them."], "notes_on_the_results": {"doubts": ["SiCl* moves distant atoms of the slab or the layer by up to 0.65 Å, so its energy may include a change of the face itself.", "The top moves an atom of the slab or the layer by 1.44 Å, so it doesn't simply lie on the face as that was cut."]}, "run_times": ["a search for a fragment's layers with the learned potential PET-MAD (120 atoms): 4,148 s on 16 vCPUs (AMD EPYC).", "anneals by molecular dynamics, and relaxations with a learned potential, and not DFT (112 atoms): 157 s on one shared H100.", "relaxations with a learned potential, and not DFT (112 atoms): 2 s on one shared H100.", "rev-vdW-DF2 relaxation of a slab in our DFT code, 5 runs (112 atoms): 84 to 108 s each on 16 vCPUs (AMD EPYC).", "rev-vdW-DF2 single point on a slab in our DFT code, with a search for lower electronic states, 4 runs (112 to 115 atoms): 29 to 812 s each on 16 vCPUs (AMD EPYC, Intel Xeon).", "a search for a fragment's poses with the learned potential PET-MAD (115 atoms): 246 s on 16 vCPUs (AMD EPYC).", "a search for a step's saddles with the learned potential PET-MAD (115 atoms): 855 s on 16 vCPUs (Intel Xeon).", "rev-vdW-DF2 search for a saddle and its ends in our DFT code, with the learned potential PET-MAD choosing the steps (115 atoms): 732 s on 16 vCPUs (AMD EPYC).", "r²SCAN+rVV10 single point on a slab in our DFT code, with a search for lower electronic states, 2 runs (112 to 115 atoms): 304 to 573 s each on 16 vCPUs (AMD EPYC, Intel Xeon).", "optB88-vdW single point on a slab in our DFT code, with a search for lower electronic states, 2 runs (112 to 115 atoms): 139 to 189 s each on 16 vCPUs (Intel Xeon).", "RPBE single point on a slab in our DFT code, with a search for lower electronic states, 2 runs (112 to 115 atoms): 55 to 61 s each on 16 vCPUs (Intel Xeon).", "rev-vdW-DF2 force constants of an adsorbate by finite differences in our DFT code (115 atoms): 569 s on 16 vCPUs (AMD EPYC)."]}